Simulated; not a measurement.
{"formula": "Sr2In5Sn", "space_group": "I4mm", "property": "optical response and colour of a metal", "method": {"name": "r²SCAN", "program": "dft", "known_error": "In our tests on 21 metals, its reflectance near 633 nm missed the measured one by 4 percentage points in the median, but by 19 to 28 in copper, TiN and AuAl₂, and in an earlier test by 38 in VN."}, "notes": ["The spectrum is that of independent particles, without local fields or spin–orbit coupling. The free electrons' damping isn't calculated, but taken as 0.1 eV. The transitions between bands are smeared by 0.1 eV, and their lifetimes, which would smooth peaks and dips, are left out.", "A reflectance is a flat surface's at normal incidence, and the colour is that of its mirror reflection in daylight. They and ε are means over polarisations. The film is free-standing and has that mean ε, and the sunlight is AM1.5G. The sphere is far smaller than the wavelength, and a value for a range is a mean over photon energy. The dip is the lowest clear local minimum from 390 to 750 nm, and its place is only rough.", "The lowest plasmon is taken as the first energy at which ε₁ rises through zero with an ε₂ under 2, or under 5 if that zero is sharp. The strongest peak of energy loss can lie far higher. Over 8 eV ε₁ often grazes zero, so the plasmon can be many eV wide, and another zero could have counted. Its energy hasn't been tested against measurement."], "values": {"unscreened_plasma_energy_of_free_electrons_eV": 4.03, "least_unscreened_plasma_energy_over_polarisations_eV": 3.83, "polarisation_of_plasmon_and_onset": "none, as they are those of the mean ε", "lowest_plasmon_eV": 11.2, "interband_onset_eV": null, "reflectance_percent": {"450 nm": 64, "550 nm": 60, "633 nm": 62, "650 nm": 62}, "permittivity_at_633_nm": {"ε1": -9.0, "ε2": 21}, "dip_in_reflectance": {"wavelength_nm": 540, "reflectance_percent": 60}, "interband_ε2": {"0.5 eV": 23, "0.75 eV": 25, "1 eV": 43, "1.25 eV": 58, "1.5 eV": 35, "2 eV": 20, "3 eV": 12, "5 eV": 4.3}, "plasmonic_quality_−ε1/ε2_at_633_nm": 0.43, "colour_CIELAB": {"L*": 82, "a*": 2, "b*": -3, "C*": 3}, "sunlight_absorbed_by_an_opaque_piece_percent": 37, "daylight_through_a_10_nm_film_percent": 23, "width_of_hyperbolic_range_eV": 0.0, "absorption_of_a_small_sphere_in_water_um2_per_um3": {"400 to 700 nm": 13, "700 to 1350 nm": 4.3}, "mean_interband_ε2_from_800_to_2500_nm": 39}, "structure": {"cell": {"a": 6.553, "c": 11.15}, "sites": [["Sr", "4b", 0, 0.5, 0], ["In", "2a", 0, 0, 0.0945], ["In", "8c", 0.2284, 0.2284, 0.7479], ["Sn", "2a", 0, 0, 0.4068]], "relaxed_in": "r²SCAN", "starting_structure": "a calculated one from the Alexandria database"}, "ground_state": {"method": "r²SCAN", "program": "dft", "energy_above_hull_meV_per_atom": 54, "magnetic_order": "none"}, "notes_on_the_results": {"notes": ["The free electrons' plasma energy is 4.03 eV (4.1 across c and 3.8 along c). The mean ε₁ first rises through zero at 0.65 eV, but with an ε₂ of 29 that is too damped to count as a plasmon. The lowest zero that is sharp, or has little loss, is the plasmon at 11.20 eV.", "Up to 8 eV, the mean ε₂ of the transitions between bands has a local peak of 62 at 1.2 eV. It is already over 1 at 0.3 eV, the lowest energy that is looked at, so no onset is given. A clear window, in which it stays under 1 just above the plasmon, is looked for only where the plasmon lies under 5 eV.", "At 633 nm, by axis, ε is −17 + 24i across c and 7.5 + 14i along c. Depending on the polarisation, it reflects 72% across c and 43% along c, a contrast of 29 points.", "The absorption of a small sphere of it in water has no strong, clear peak between 0.5 and 5 eV, but rises to 124 μm² per μm³ by 5 eV. The sphere's plasmon needs ε₁ near −3.5 and a small ε₂.", "From 1.38 eV to 2.59 eV, ε₁ is negative for one polarisation and positive for another, and that is the widest of several such stretches. But to count as hyperbolic it has to be larger in size than ε₂ in both, and no such range is 0.05 eV wide. Within that stretch it comes nearest at 1.83 eV, where ε is −18 + 28i across c and 8.2 + 13i along c."]}, "run_times": {"this_property": ["r²SCAN single point with independent-particle optics (8 atoms, 245 k-points, 126 bands, k·p interpolation between the k-points): 1.9 min on 4 vCPUs (AMD EPYC)."]}}